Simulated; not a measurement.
{"formula": "C7H6FNS", "space_group": "P-1", "property": "orbital make-up of the electronic states", "method": {"name": "r²SCAN+rVV10, with Löwdin's projections of the states", "program": "our DFT code", "known_error": "In our tests on 61 crystals, our DFT code and VASP agreed within 0.05 eV on a centre and 1 point on a share nine times in ten, but another choice of orbitals often changes a share by 10 to 60% of itself, and typically moves a centre by 0.1 eV, or by 0.3 for an early metal's d and 0.7 for a metal's p."}, "notes": ["Our DFT code projects the states on free atoms' orbitals, made orthogonal by Löwdin's method, and our own script averages over energy, so counts and shares are approximate.", "A shell's centre is the mean energy of the middle 80% of its filled states, over all its element's atoms, and its marks are the means around their 10% and 90% points. Its count includes its share of the bonds, so a formally empty shell has one too.", "Energies are from the valence-band top, and states are counted down to −12 eV. A shell may have gaps between its marks, so its centre is a mean and needn't be a level. Weight in a distant band can pull a mark far out, and the centre too.", "The shares of the highest filled and the lowest empty state are means over any states that are degenerate with them. Those within 0.3 eV can differ, since a flatter band nearby can outweigh that state.", "The rest of the states lies in shells that aren't named, such as most elements' outer s, or in no orbital, as between the atoms.", "The remaining notes are on the crystal's structure and ground state.", "In a crystal of molecules, the gap in r²SCAN+rVV10 was typically 35 to 45% narrower than by G₀W₀ in our tests."], "caution": "Some of these results are doubtful; see the notes after them.", "structure": {"cell": {"a": 3.832, "b": 10.817, "c": 15.825, "alpha": 94.52, "beta": 96.68, "gamma": 89.35}, "sites": [["C", "2i", 0.0159, 0.1865, 0.2841], ["C", "2i", 0.0388, 0.9502, 0.8457], ["C", "2i", 0.0537, 0.7841, 0.6265], ["C", "2i", 0.093, 0.926, 0.7608], ["C", "2i", 0.1291, 0.1385, 0.1154], ["C", "2i", 0.1836, 0.2733, 0.2419], ["C", "2i", 0.2428, 0.2502, 0.1575], ["C", "2i", 0.2487, 0.452, 0.8493], ["C", "2i", 0.3127, 0.425, 0.7653], ["C", "2i", 0.3531, 0.3672, 0.9083], ["C", "2i", 0.4237, 0.7697, 0.1974], ["C", "2i", 0.4495, 0.7172, 0.3481], ["C", "2i", 0.4756, 0.3134, 0.7408], ["C", "2i", 0.4802, 0.7431, 0.113], ["H", "2i", 0.1257, 0.9671, 0.6074], ["H", "2i", 0.1278, 0.0355, 0.8817], ["H", "2i", 0.1143, 0.5361, 0.8691], ["H", "2i", 0.193, 0.8616, 0.522], ["H", "2i", 0.2324, 0.9944, 0.731], ["H", "2i", 0.2234, 0.4901, 0.7183], ["H", "2i", 0.2727, 0.3592, 0.2771], ["H", "2i", 0.2945, 0.855, 0.2168], ["H", "2i", 0.38, 0.3156, 0.125], ["H", "2i", 0.3594, 0.6401, 0.4568], ["H", "2i", 0.3968, 0.8057, 0.0644], ["H", "2i", 0.4336, 0.5339, 0.3733], ["N", "2i", 0.1266, 0.8777, 0.5827], ["N", "2i", 0.4198, 0.6238, 0.3958], ["S", "2i", 0.0499, 0.637, 0.5826], ["S", "2i", 0.403, 0.865, 0.387], ["F", "2i", 0.1886, 0.1147, 0.0333], ["F", "2i", 0.2859, 0.3925, 0.9895]], "relaxed_in": "r²SCAN+rVV10", "starting_structure": "a measured one from the Crystallography Open Database"}, "values": {"filled_shells": {"C 2p": {"electrons_per_atom": 2.7, "centre_eV": -5.69, "lower_mark_eV": -10.5, "upper_mark_eV": -1.8}, "H 1s": {"electrons_per_atom": 0.6, "centre_eV": -7.1, "lower_mark_eV": -10.7, "upper_mark_eV": -3.9}, "N 2p": {"electrons_per_atom": 3.9, "centre_eV": -6.46, "lower_mark_eV": -10.2, "upper_mark_eV": -1.2}, "S 3p": {"electrons_per_atom": 4.4, "centre_eV": -1.47, "lower_mark_eV": -5.0, "upper_mark_eV": -0.3}, "F 2p": {"electrons_per_atom": 5.3, "centre_eV": -6.77, "lower_mark_eV": -10.0, "upper_mark_eV": -4.0}}, "shares_within_0.3_eV_of_the_valence_band_top_percent": {"S 3p": 81, "N 2p": 10, "C 2p": 7, "H 1s": 1, "the rest": 2}, "shares_within_0.3_eV_of_the_conduction_band_bottom_percent": {"C 2p": 64, "N 2p": 15, "S 3p": 12, "F 2p": 2, "H 1s": 1, "the rest": 6}, "shares_of_the_highest_filled_state_percent": {"S 3p": 70, "N 2p": 22, "C 2p": 7, "the rest": 1}, "shares_of_the_lowest_empty_state_percent": {"C 2p": 63, "N 2p": 16, "S 3p": 10, "H 1s": 2, "F 2p": 2, "the rest": 7}}, "ground_state": {"method": "r²SCAN+rVV10", "program": "our DFT code", "energy_above_hull_meV_per_atom": 233, "magnetic_order": "none"}, "notes_on_the_results": {"notes": ["What a shell has below the lowest energy that is counted, as in the 2s bands of N, O and F, is left out, so its count can be short. That limit may run through a band here, so the marks and centres of C 2p, H 1s, N 2p and F 2p may depend on it.", "The remaining notes are on the crystal's structure and ground state.", "Its volume ends 8% smaller than in the measured structure from which it began. The calculation leaves out thermal and zero-point expansion."]}, "run_times": {"this_property": ["Our DFT code, r²SCAN+rVV10 single point with density of states (64 atoms, 63 k-points, 360-point k-mesh for the density of states): 2.8 min on 16 vCPUs (AMD EPYC)."]}}